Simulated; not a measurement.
{"step": "Hf(N(CH3)2)2(NH2)* + H* → Hf(N(CH3)2)(NH2)* + HN(CH3)2*", "face": "HfN(100)", "about": "Part of a network of reactions for the thermal atomic layer deposition of HfN on itself. The slab was cut from the crystal at rev-vdW-DF2's lattice (a = 4.529 Å), and is 6.9 Å thick, with its lowest 50% of atoms held and Hf and N outermost. In rev-vdW-DF2 it had the lowest surface energy of 6 endings with the film's own formula, of 6 low-index faces that aren't polar, each in its smallest cell. In rev-vdW-DF2's tests of this slab with Cl, CO and an adatom, a finer k-mesh than the energies' moved an energy of adsorption by up to 0.02 eV (1.1%), a wider cell (where the site was the same) by 0.01 eV (0.6%), and more held layers by 0.07 eV (3.0%), where the percentages are of those energies' mean size. Its low work function can bring the program's warning of density in the vacuum, but 7.5 Å more vacuum moved the energies of NH₃, NH₂ and Br by at most 0.001 eV (0.1% of their binding). Vibrations are taken on a rigid slab, so by the reduced mass the stretch of a bond to one of its N, other than H's, can be a quarter or more too low.", "method": "Plane-wave PAW DFT in our DFT code. rev-vdW-DF2 made the structures and vibrations, from starts that learned potentials proposed, and r²SCAN+rVV10, optB88-vdW and RPBE are single points on those structures. optB88-vdW is close kin to rev-vdW-DF2, so their agreement shows little, and RPBE has no dispersion, so it binds large fragments too weakly. A star marks what is adsorbed. Each fragment is alone in its cell on a clean face, where a film that grows is crowded and rough. Energies are electronic, with no zero-point energy unless they say so. The slab is Hf40N40, with its lowest 40 atoms held, in a cell of 1.03 nm² by 25 Å, with a dipole correction. Its k-mesh is 2×2 shifted for structures and 3×3 for energies, which are extrapolated from a Gaussian smearing of 0.2 eV. Each energy had a search for lower electronic states. rev-vdW-DF2's also tested for a magnet, and the other methods have spin only where it found one. Wavenumbers are with the slab held still, so by the reduced mass the stretch of a bond to one of its atoms is too low, by up to about half where that atom is much the lighter. Reactants and products are each at their lowest found, and apart, from runs that aren't among those timed here. Atoms count as bonded within 1.22 times the sum of their covalent radii plus 0.1 Å, and hollows of different stacking aren't told apart.", "search": "The learned potential PET-MAD began 18 scans and 40 guesses with the bonds half made, and refined the lowest, which it also tried at 24 other places. Another learned potential climbed from 32 copies of the lowest tops. DFT tried 1 of the lowest paths, and a lower one may exist. Moves between sites and conformers are taken to be faster than the step. One calculator jumped between all these structures, which is the likely cause of any warning on its trajectory's energy.", "known_errors": ["Against 15 barriers of small molecules on Ru, Rh, Ir and NiAl, derived from measurements (three are those of functionals that match molecular beams, one of them RPBE), the mean absolute error was 0.41 eV (46% of the mean size) in rev-vdW-DF2, 0.50 (55%) in r²SCAN+rVV10, 0.35 (39%) in optB88-vdW and 0.16 (18%) in RPBE. On average rev-vdW-DF2 put the 7 from the gas 0.56 eV (77%) too low, the 5 splittings on the surface 0.29 eV (31%) too low and the 3 recombinations 0.28 eV (22%) too high. In rev-vdW-DF2, 29 differences between them of over 0.2 eV (0.87 on average) were 58% off, and 86% had the right sign. So rev-vdW-DF2 missed our pass mark (0.2 eV and 25%, with differences under 50% off and 85% right in sign). RPBE met it. Trends between faces are barely tested. No measured case had a halogen, a precursor or a large ligand, or was on Mo or a silicide.", "In all 26 whole reactions that were checked against tabulated enthalpies (of metal halides, carbonyls and RuO₄), all four methods put the way from the gaseous precursor to the film too far uphill, by a mean 1.6 to 1.9 eV a molecule (47% to 57% of the mean size). Their spread doesn't show this error, and how it's shared among the steps is unknown.", "A random 162 steps were searched again on PET-MAD alone, about three times as hard and from another seed. In rev-vdW-DF2 its top was over 0.1 eV lower (about 14% of a typical barrier) in 24, and that much higher in 11. Only 10 of the lower ones were converged saddles that lead to the products, and those were at most 0.5 eV lower.", "As a test of the program alone, VASP made r²SCAN+rVV10 single points on the same structures for 1099 steps of smaller fragments without spin. Its barriers differed from our DFT code's by a mean 0.004 eV (0.6% of their mean size), and by at most 0.03."], "outcome": "On the lowest proposed path DFT couldn't converge this step's saddle, so the barrier is only an estimate, which may be too high or too low. The top is no stationary point: DFT relaxed it with its reacting coordinates held where PET-MAD's path was highest, and with springs on any other bond within the adsorbate that was about to part. ", "reaction_energy_eV": {"rev-vdW-DF2": 0.62, "r²SCAN+rVV10": 0.94, "optB88-vdW": 0.74, "RPBE": 0.48, "range": "0.46 eV, 66% of their mean size (0.32 eV without RPBE)", "signs": "agree"}, "in_rev-vdW-DF2": {"apart": {"Hf(N(CH3)2)2(NH2)*": "Hf to 4 Hf and 1 N; N to 1 Hf (×3)", "H*": "H to 1 Hf", "Hf(N(CH3)2)(NH2)*": "Hf to 4 Hf and 1 N; N to 1 Hf (×2)", "HN(CH3)2*": "N to 1 Hf"}, "at_the_top": {"bonds_to_the_slab_Å": {"Hf1–N(s)": [2.06], "Hf1–Hf(s)": [3.08, 3.08, 3.12, 3.16], "N15–Hf(s)": [2.39], "N20–Hf(s)": [2.32]}, "own_bonds_Å": {"C2–N6": 1.46, "N6–C7": 1.46, "Hf1–N15": 2.23, "C11–N15": 1.47, "N15–C16": 1.47, "Hf1–N20": 2.17}, "bader_charge_e": -0.29, "bader_charges_e": {"Hf1": 1.22, "C2": 0.31, "N6": -0.97, "C7": 0.33, "C11": 0.3, "N15": -1.23, "C16": 0.3, "N20": -1.35}, "work_function_eV": {"clean": 2.87, "with_it": 2.25}, "d_band_centre_of_the_bonded_atoms_when_clean_eV": 1.44, "largest_move_of_a_slab_atom_Å": 0.14, "wavenumbers_cm-1": "75i 41 47 65 69 70 88 92 97 133 144 152 165 222 242 249 267 282 290 310 363 387 436 463 477 594 602 742 892 918 998 1024 1061 1061 1098 1111 1122 1144 1196 1229 1360 1383 1384 1405 1407 1411 1422 1431 1435 1438 1447 1448 1453 1457 2764 2793 2836 2848 2863 2866 2902 2951 2959 2983 2989 2995 3320 3406 3455"}}, "notes_on_the_results": {"doubts": ["The minimum just before the top, with the reactants side by side, lies 0.65 eV below them apart, so the barrier from there is that much higher."]}, "run_times": ["a search for a fragment's poses with the learned potential PET-MAD (102 atoms): 858 s on 16 vCPUs (AMD EPYC).", "a search for a step's saddles with the learned potential PET-MAD (103 atoms): 2,733 s on 16 vCPUs (Intel Xeon).", "rev-vdW-DF2 search for a saddle and its ends in our DFT code, with the learned potential PET-MAD choosing the steps (103 atoms): 7,596 s on 16 vCPUs (AMD EPYC).", "rev-vdW-DF2 relaxation of a slab in our DFT code (80 atoms): 41 s on 16 vCPUs (AMD EPYC).", "rev-vdW-DF2 single point on a slab in our DFT code, with a search for lower electronic states, 3 runs (80 to 103 atoms): 50 to 1,574 s each on 16 vCPUs (AMD EPYC, Intel Xeon).", "r²SCAN+rVV10 single point on a slab in our DFT code, with a search for lower electronic states, 2 runs (80 to 103 atoms): 185 to 792 s each on 16 vCPUs (AMD EPYC, Intel Xeon).", "optB88-vdW single point on a slab in our DFT code, with a search for lower electronic states, 2 runs (80 to 103 atoms): 68 to 226 s each on 16 vCPUs (AMD EPYC, Intel Xeon).", "RPBE single point on a slab in our DFT code, with a search for lower electronic states, 2 runs (80 to 103 atoms): 60 to 124 s each on 16 vCPUs (AMD EPYC).", "searches for saddles and their ends with a learned potential, and not DFT (103 atoms): 39 s on one shared H100.", "rev-vdW-DF2 force constants of an adsorbate by finite differences in our DFT code, 4 runs (103 atoms): 622 to 809 s each on 16 vCPUs (AMD EPYC)."]}